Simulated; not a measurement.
{"material": "amorphous Hf₀.₉Si₀.₁O₂ on InP", "family": "amorphous insulators on silicon, germanium and other cubic channels", "design": {"channel": "InP", "host": "Hf", "guest": "Si", "share": 0.1, "nitrogen": 0}, "what": "one cell of amorphous Hf₀.₉Si₀.₁O₂", "formula": "Hf30O66Si3", "method": "Quenched from the melt with the learned potential PET-MAD, which also gave the vibrations, and relaxed with its cell in r²SCAN (our DFT code). The gap with vibrations is from one snapshot, so its difference from the gap at rest is noisy. A gap is at Γ. It passes over one filled level for every 20 anions, and up to as many empty ones that are spread over fewer than ten atoms. The optical permittivity is from r²SCAN in VASP.", "check_against_measurements": {"summary": "This method failed its check, against internal photoemission from one group on 12 channels and photoemission from seven groups on silicon. Between channels, a change in the insulator's conduction edge over the channel's valence edge was 0.68 eV off (root mean square), where 0.5 was allowed and predicting no change gives 0.70. A change of insulator was 0.69 eV off for electrons, against 0.64, and 0.87 for holes, against 0.92. Without silica, both were about twice as far off as predicting no change. Against internal photoemission, the conduction edges of insulators other than silica lay 0.5 eV too low on silicon, on average, and 0.5 eV too high on germanium. Barriers for holes were 0.7 eV too high on average, and Al₂O₃'s and HfO₂'s on silicon 0.9 to 2.3 eV too high. Nine of the alloy channels weren't compared, SiGe among them. The channel's gap, which the barrier for electrons subtracts, is unchecked, as are the density, the permittivity and the bonds.", "properties": {}}, "caveats": ["By our own rule, a cell is partly crystallised if its cations' strongest Bragg peak is over half a perfect crystal's. Glassy ones have 0.15 to 0.4 of it, and some lie between.", "The hybrid's gaps of these glasses can miss those of real films by about 2 eV either way. Silica's is 9.9 eV against a measured 8.9 (Afanas'ev and Stesmans, 2000)."], "quench_ps": 13.8, "partly_crystallised": false, "density_g_cm3": 8.204, "optical_permittivity_zz": 3.857, "gap_ev": {"r2scan": 4.918, "hse06": 6.011, "dielectric_dependent_pbe0": 6.853, "dielectric_dependent_pbe0_with_vibrations": 6.474}, "cations": {"Hf": {"anions_around": 6.233, "median_bond_angstrom": 2.09}, "Si": {"anions_around": 4.0, "median_bond_angstrom": 1.632}}, "largest_force_left_ev_angstrom": 0.034, "structure_from_learned_potential": {"lattice_angstrom": [[10.977, 0.0, 0.0], [0.0, 10.977, 0.0], [0.0, 0.0, 10.977]], "sites_fractional": [["Hf", 0.1891, 0.9568, 0.7292], ["Hf", 0.1772, 0.7934, 0.178], ["Hf", 0.1157, 0.2438, 0.6905], ["Hf", 0.3069, 0.5246, 0.0512], ["Hf", 0.1954, 0.5916, 0.398], ["O", 0.6656, 0.5731, 0.9309], ["O", 0.8857, 0.404, 0.8685], ["Hf", 0.8857, 0.6847, 0.2308], ["O", 0.8606, 0.5589, 0.6307], ["O", 0.7581, 0.3765, 0.4397], ["O", 0.3077, 0.7043, 0.3111], ["O", 0.9651, 0.1969, 0.7806], ["O", 0.92, 0.9544, 0.8604], ["Hf", 0.1094, 0.0821, 0.2697], ["O", 0.4961, 0.8849, 0.3399], ["O", 0.8574, 0.846, 0.3198], ["O", 0.4119, 0.6871, 0.7149], ["O", 0.8376, 0.6045, 0.4036], ["Si", 0.8945, 0.126, 0.496], ["O", 0.6342, 0.8169, 0.6237], ["O", 0.5354, 0.7803, 0.8883], ["O", 0.2737, 0.5424, 0.5602], ["Hf", 0.7883, 0.9925, 0.2288], ["O", 0.9997, 0.0452, 0.4305], ["Hf", 0.0851, 0.4615, 0.8579], ["O", 0.449, 0.0343, 0.6268], ["Hf", 0.2291, 0.6831, 0.6849], ["Hf", 0.7211, 0.6701, 0.5475], ["O", 0.4478, 0.543, 0.1846], ["O", 0.4471, 0.2019, 0.3409], ["O", 0.8785, 0.7057, 0.0508], ["O", 0.0591, 0.2555, 0.2744], ["O", 0.2036, 0.1015, 0.609], ["O", 0.8005, 0.1396, 0.381], ["O", 0.1918, 0.3059, 0.8475], ["Hf", 0.4388, 0.0284, 0.2461], ["Hf", 0.4772, 0.8674, 0.7119], ["O", 0.6001, 0.6237, 0.4083], ["O", 0.2899, 0.3035, 0.5759], ["O", 0.8152, 0.0601, 0.6007], ["Hf", 0.6371, 0.2275, 0.3857], ["O", 0.9491, 0.0469, 0.1677], ["O", 0.1645, 0.1175, 0.093], ["O", 0.3132, 0.9073, 0.1688], ["Hf", 0.0041, 0.8574, 0.4781], ["Hf", 0.3086, 0.1812, 0.9668], ["Hf", 0.571, 0.1605, 0.7311], ["O", 0.2253, 0.5664, 0.8295], ["Hf", 0.0531, 0.4202, 0.2163], ["O", 0.6567, 0.5777, 0.694], ["O", 0.526, 0.7879, 0.1152], ["Hf", 0.4122, 0.3761, 0.2565], ["O", 0.6236, 0.0825, 0.2564], ["O", 0.851, 0.8022, 0.569], ["O", 0.7949, 0.7603, 0.8347], ["O", 0.2972, 0.8491, 0.6259], ["O", 0.054, 0.4687, 0.4029], ["Hf", 0.7893, 0.9162, 0.7107], ["Hf", 0.6821, 0.7454, 0.0162], ["O", 0.1334, 0.7929, 0.8032], ["O", 0.3525, 0.9307, 0.8415], ["O", 0.6969, 0.6548, 0.1936], ["O", 0.5545, 0.2174, 0.5495], ["O", 0.4268, 0.4319, 0.4316], ["O", 0.427, 0.0538, 0.0551], ["Hf", 0.9245, 0.4336, 0.521], ["Si", 0.373, 0.4282, 0.5686], ["Hf", 0.8046, 0.5653, 0.8113], ["O", 0.1039, 0.8879, 0.3128], ["O", 0.2786, 0.0675, 0.358], ["O", 0.9611, 0.2493, 0.5433], ["O", 0.7398, 0.9078, 0.0832], ["O", 0.8761, 0.4828, 0.2096], ["O", 0.6037, 0.3569, 0.2549], ["O", 0.9814, 0.614, 0.8422], ["O", 0.2884, 0.7087, 0.0411], ["O", 0.1126, 0.7082, 0.5182], ["O", 0.6321, 0.9932, 0.775], ["Hf", 0.7108, 0.4988, 0.302], ["Hf", 0.0119, 0.066, 0.9866], ["Hf", 0.3999, 0.8653, 0.0029], ["Si", 0.8539, 0.2571, 0.8591], ["O", 0.0702, 0.6471, 0.2443], ["O", 0.4591, 0.4388, 0.684], ["O", 0.2374, 0.4635, 0.2552], ["O", 0.429, 0.4815, 0.939], ["O", 0.8802, 0.1945, 0.9903], ["O", 0.7202, 0.2441, 0.7992], ["Hf", 0.5109, 0.5673, 0.8078], ["Hf", 0.9776, 0.7853, 0.9103], ["O", 0.0726, 0.8721, 0.044], ["Hf", 0.4934, 0.7142, 0.2809], ["O", 0.4351, 0.1954, 0.8375], ["Hf", 0.3592, 0.1416, 0.5122], ["O", 0.0342, 0.9301, 0.6361], ["O", 0.1208, 0.4625, 0.0432], ["O", 0.3435, 0.3132, 0.0951], ["O", 0.1628, 0.0792, 0.8666], ["O", 0.0577, 0.418, 0.6695]]}, "structure_after_r2scan": {"lattice_angstrom": [[10.834, 0.167, -0.192], [0.167, 11.269, 0.18], [-0.192, 0.18, 10.776]], "sites_fractional": [["Hf", 0.1855, 0.9549, 0.718], ["Hf", 0.1812, 0.7885, 0.1838], ["Hf", 0.1136, 0.2313, 0.6975], ["Hf", 0.3014, 0.5315, 0.0433], ["Hf", 0.2059, 0.5761, 0.4035], ["O", 0.663, 0.5947, 0.9277], ["O", 0.8804, 0.4127, 0.8725], ["Hf", 0.8867, 0.6778, 0.2334], ["O", 0.8669, 0.5632, 0.6351], ["O", 0.7599, 0.3768, 0.4506], ["O", 0.3108, 0.6951, 0.3205], ["O", 0.9547, 0.2033, 0.796], ["O", 0.9178, 0.9583, 0.8556], ["Hf", 0.1142, 0.0731, 0.2569], ["O", 0.5049, 0.868, 0.3392], ["O", 0.8692, 0.8406, 0.3119], ["O", 0.4195, 0.6887, 0.7447], ["O", 0.8404, 0.5954, 0.4059], ["Si", 0.902, 0.1348, 0.4757], ["O", 0.6302, 0.8154, 0.618], ["O", 0.5485, 0.8332, 0.8938], ["O", 0.2639, 0.5352, 0.5887], ["Hf", 0.7959, 0.9941, 0.2306], ["O", 0.9975, 0.0407, 0.4154], ["Hf", 0.0828, 0.4588, 0.8571], ["O", 0.4429, 0.035, 0.6264], ["Hf", 0.2347, 0.6856, 0.6924], ["Hf", 0.7218, 0.6709, 0.5446], ["O", 0.4509, 0.5375, 0.1904], ["O", 0.4454, 0.2024, 0.3415], ["O", 0.8751, 0.7179, 0.0511], ["O", 0.0791, 0.2472, 0.2708], ["O", 0.1934, 0.0981, 0.596], ["O", 0.8184, 0.1698, 0.3495], ["O", 0.1935, 0.3044, 0.8564], ["Hf", 0.4424, 0.0185, 0.2568], ["Hf", 0.4849, 0.8722, 0.7137], ["O", 0.5999, 0.6091, 0.4113], ["O", 0.2823, 0.296, 0.5943], ["O", 0.8044, 0.0719, 0.567], ["Hf", 0.6418, 0.2206, 0.393], ["O", 0.9519, 0.0425, 0.1542], ["O", 0.163, 0.1146, 0.0755], ["O", 0.3135, 0.9044, 0.1749], ["Hf", 0.0075, 0.8533, 0.4698], ["Hf", 0.3082, 0.1872, 0.9695], ["Hf", 0.5727, 0.1639, 0.7331], ["O", 0.2272, 0.5617, 0.8433], ["Hf", 0.0563, 0.411, 0.2176], ["O", 0.6568, 0.5786, 0.6906], ["O", 0.5202, 0.773, 0.1097], ["Hf", 0.4091, 0.3733, 0.2561], ["O", 0.6271, 0.0696, 0.2856], ["O", 0.847, 0.8036, 0.5495], ["O", 0.8044, 0.7681, 0.8167], ["O", 0.2996, 0.8447, 0.6242], ["O", 0.0622, 0.4595, 0.4064], ["Hf", 0.8024, 0.9219, 0.6885], ["Hf", 0.6798, 0.7591, 0.0174], ["O", 0.1317, 0.7928, 0.7964], ["O", 0.3391, 0.9317, 0.839], ["O", 0.698, 0.6543, 0.1975], ["O", 0.5469, 0.221, 0.5525], ["O", 0.38, 0.4369, 0.4337], ["O", 0.4293, 0.0497, 0.0645], ["Hf", 0.9266, 0.4355, 0.525], ["Si", 0.3583, 0.4186, 0.5821], ["Hf", 0.8081, 0.5805, 0.8144], ["O", 0.1138, 0.8883, 0.3148], ["O", 0.2847, 0.061, 0.3575], ["O", 0.9712, 0.2446, 0.5408], ["O", 0.7274, 0.9164, 0.0914], ["O", 0.8776, 0.4798, 0.2102], ["O", 0.6022, 0.353, 0.2658], ["O", 0.9876, 0.6163, 0.8574], ["O", 0.2875, 0.7102, 0.0439], ["O", 0.1192, 0.7053, 0.5179], ["O", 0.649, 0.0028, 0.756], ["Hf", 0.7114, 0.4924, 0.3018], ["Hf", 0.0018, 0.0777, 0.9683], ["Hf", 0.3966, 0.8751, 0.0051], ["Si", 0.8427, 0.2725, 0.867], ["O", 0.073, 0.6492, 0.2518], ["O", 0.4661, 0.4231, 0.6849], ["O", 0.2356, 0.4693, 0.2428], ["O", 0.4389, 0.4808, 0.951], ["O", 0.8664, 0.2033, 0.9997], ["O", 0.7082, 0.2635, 0.8009], ["Hf", 0.515, 0.547, 0.8061], ["Hf", 0.9816, 0.7899, 0.9097], ["O", 0.079, 0.8709, 0.0416], ["Hf", 0.4933, 0.7038, 0.2794], ["O", 0.4346, 0.186, 0.8401], ["Hf", 0.3537, 0.1451, 0.5112], ["O", 0.0134, 0.9316, 0.6331], ["O", 0.1156, 0.4551, 0.0429], ["O", 0.344, 0.3104, 0.0956], ["O", 0.1521, 0.0871, 0.8386], ["O", 0.0515, 0.4066, 0.6761]]}, "run_times": ["r²SCAN and HSE06 on the channel's crystal in our DFT code (8 atoms): 28 s on 16 vCPUs (AMD EPYC).", "melt, quench and vibrations of the glass with PET-MAD, 6 runs (99 atoms): 1,576 to 2,757 s each on 4 vCPUs (AMD EPYC).", "r²SCAN relaxation of the glass in our DFT code, 6 runs (99 atoms): 158 to 299 s each on 16 vCPUs (AMD EPYC, Intel Xeon).", "levels of the glass in our DFT code, once with HSE06 and twice with dielectric-dependent PBE0, 6 runs (99 atoms): 419 to 753 s each on 16 vCPUs (AMD EPYC, Intel Xeon).", "melt and quench of the insulator on the channel with PET-MAD, 10 runs (241 atoms): 789 to 1,068 s each on 16 vCPUs (AMD EPYC, Intel Xeon).", "r²SCAN relaxation of the stack in our DFT code, 10 runs (241 atoms): 368 to 852 s each on 16 vCPUs (AMD EPYC, Intel Xeon)."]}